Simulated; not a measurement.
{"formula": "RbLiTcBr6", "space_group": "P-31c", "property": "altermagnetism and spin splitting", "method": {"name": "r²SCAN+rVV10", "program": "dft", "known_error": "Its classing of a given order agreed with a second analysis for all 137 antiferromagnets in our tests, so it is as sure as the calculated order and structure."}, "notes": ["These values belong to the calculated collinear order, which may well not be the real one, and another order would have others.", "The remaining notes are on the crystal's structure and ground state.", "Without a U, the gap in r²SCAN+rVV10 of a compound with moments on an open d shell can be several times too narrow.", "r²SCAN+rVV10 can choose the wrong magnetic order, or give one to a crystal that really has none."], "values": {"is_altermagnet": false, "largest_spin_moment_within_a_sphere_μB": 2.19}, "structure": {"cell": {"a": 6.733, "c": 15.089}, "sites": [["Rb", "2b", 0, 0, 0], ["Li", "2c", "1/3", "2/3", 0.25], ["Tc", "2d", "2/3", "1/3", 0.25], ["Br", "12i", 0.0184, 0.3729, 0.6531]], "relaxed_in": "r²SCAN+rVV10", "starting_structure": "a calculated one from the Alexandria database"}, "ground_state": {"method": "r²SCAN+rVV10", "program": "dft", "energy_above_hull_meV_per_atom": 70, "magnetic_order": "antiferromagnetic"}, "notes_on_the_results": {"notes": ["In the calculated order, spins are opposed in 2/3 of the Tc–Tc pairs at 6.73 Å and in 2/3 at 8.49 Å. The real crystal's pattern can be another.", "It isn't an altermagnet, since a translation takes one spin's atoms to the other's, which makes the two spins' bands the same at every k-point. None of the orders that were searched is one."]}}